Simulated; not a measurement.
{"formula": "GdPdBi", "space_group": "F-43m", "property": "relaxed structure and ground state", "method": {"name": "r²SCAN0", "program": "dft", "in_general": "The crystal is relaxed with density functional theory in a plane-wave PAW code, using r²SCAN0, a hybrid of r²SCAN with a quarter of exact exchange, with spin. DFT starts from a learned potential's guess (PET-MAD or PET-OMat) where that lies near the starting structure, and from the starting structure too where the guess goes far. A few collinear magnetic orders are tried wherever a moment survives, and the relaxation keeps the starting symmetry unless such an order lowers it. All this is at 0 K, for perfectly ordered crystals, without zero-point energy, spin–orbit coupling, a Hubbard U or long-range dispersion forces. Here r²SCAN relaxes each crystal first and searches its magnetic orders. r²SCAN0 then relaxes it again on a coarser k-mesh, and its energy is corrected to the usual mesh by the change that r²SCAN shows between the two. In HSE06, where we tested it, that leaves an error of about 2 meV per atom in an insulator, and up to 20 in a metal. Where both functionals give a crystal no moments and a gap of over 0.15 eV, and r²SCAN shows that the coarser mesh displaces its structure, that is corrected in the same way.", "caveats": ["Spin–orbit coupling, which is left out, may narrow or close this gap. In our tests on 266 insulators with bismuth, pooled over methods from PBE and r²SCAN to hybrids and G₀W₀, it took 0.45 eV off the gap in the median, and up to 1.7."]}, "values": {"volume_Å3_per_atom": 25.1, "density_g_per_cm3": 10.42, "formation_energy_eV_per_atom": -1.205, "band_gap_eV": 0.97, "least_direct_gap_eV": 1.24, "magnetic_order": "antiferromagnetic", "net_spin_moment_μB_per_formula_unit": 0.0, "largest_atomic_spin_moment_μB": 7.1}, "structure": {"cell": {"a": 6.703}, "sites": [["Gd", "4a", 0, 0, 0], ["Pd", "4c", 0.25, 0.25, 0.25], ["Bi", "4b", 0.5, 0.5, 0.5]], "relaxed_in": "r²SCAN0", "starting_structure": "a calculated one from the Materials Project", "before_relaxation": {"space_group": "F-43m", "cell": {"a": 6.736}, "sites": [["Gd", "4a", 0, 0, 0], ["Pd", "4c", 0.25, 0.25, 0.25], ["Bi", "4b", 0.5, 0.5, 0.5]]}}, "notes_on_the_results": {"notes": ["Relaxed GdPdBi: space group F-43m, 3 atoms in the primitive cell, 25.10 Å³ per atom, 10.42 g/cm³", "Neighbours: Gd has 4 Pd at 2.90 Å and 6 Bi at 3.35 Å. Pd has 4 Bi at 2.90 Å and 4 Gd at 2.90 Å. Bi has 4 Pd at 2.90 Å and 6 Gd at 3.35 Å.", "Formation energy: −1.205 eV per atom, from hcp Gd (space group P6_3/mmc, antiferromagnetic in the lowest state that our search found in r²SCAN0, unlike the real metal), fcc Pd (space group Fm-3m, ferromagnetic in the lowest state that our search found in r²SCAN0, unlike the real metal) and rhombohedral Bi (space group R-3m).", "Magnetism: antiferromagnetic, with no net moment. Spins are opposed in half of the Gd–Gd pairs at 4.74 Å and in all at 6.70 Å. The spins form alternating (111) layers, 3.9 Å apart. The moments within atomic spheres, whose radii are about 0.4 of each atom's shortest bond and so grow with it, are Gd ±7.10 μB. r²SCAN searched the magnetic orders from four collinear starts, and its best with opposed spins was then relaxed in r²SCAN0, as were parallel spins. In r²SCAN0 it lies 8.5 meV per Gd below them. In r²SCAN itself, the best order with opposed spins lies 8.5 meV per Gd below parallel spins.", "r²SCAN had relaxed the crystal to 25.39 Å³ per atom.", "Band gap (r²SCAN0): 0.97 eV, indirect. The least direct gap is 1.24 eV. That is in the zone of the magnetic cell, which is twice as large as the crystal's primitive cell and folds its bands. Spin–orbit coupling, which is left out, may narrow or close this gap. In our tests on 266 insulators with bismuth, pooled over methods from PBE and r²SCAN to hybrids and G₀W₀, it took 0.45 eV off the gap in the median, and up to 1.7. On this structure r²SCAN's gap is 0.26 eV, and its least direct gap is 0.30 eV."]}, "run_times": {"this_calculation": ["r²SCAN single point, 11 runs (spin-polarised): from 4 s (3 atoms, 5×5×5 k-mesh) to 22 s (12 atoms, 128 k-points, light settings) on 4 vCPUs (AMD EPYC), summing to 90 s.", "r²SCAN single point (6 atoms, 1,372 k-points, spin-polarised): 12 s on 16 vCPUs (AMD EPYC).", "r²SCAN relaxation (3 atoms, 8×8×8 k-mesh, spin-polarised, 4 steps): 8 s on 4 vCPUs (AMD EPYC).", "r²SCAN relaxation (3 atoms, 14×14×14 k-mesh, spin-polarised, 3 steps): 9 s on 16 vCPUs (AMD EPYC).", "r²SCAN0 single point, 3 runs (spin-polarised): from 16 s (3 atoms, 128 k-points) to 33 s (6 atoms, 64 k-points) on 16 vCPUs, summing to 66 s.", "PBEsol+U single point, 6 runs (spin-polarised): from 3 s to 4 s (both of those: 6 atoms, 25 k-points) on 4 vCPUs (AMD EPYC), summing to 20 s.", "PBEsol+U search for the lowest filling of the orbitals, 3 runs (spin-polarised, light settings): from 2 s (3 atoms, 3×3×3 k-mesh) to 5 s (6 atoms, 25 k-points) on 4 vCPUs (AMD EPYC), summing to 12 s.", "r²SCAN0 single point, 3 runs (spin-polarised): from 19 s (3 atoms, 128 k-points) to 79 s (6 atoms, 64 k-points) on 16 vCPUs, summing to 2.3 min.", "r²SCAN0 relaxation, 2 runs (spin-polarised, 4 steps): 44 s (6 atoms, 64 k-points) and 63 s (3 atoms, 128 k-points) on 16 vCPUs (AMD EPYC).", "r²SCAN single point with band energies (6 atoms, 256 k-points, bands at 99 k-points, spin-polarised): 12 s on 16 vCPUs (AMD EPYC).", "r²SCAN single point with band energies, 2 runs (6 atoms, 256 k-points, spin-polarised): 10 s (bands at 3 k-points) and 12 s (bands at 14 k-points) on 4 vCPUs (AMD EPYC).", "r²SCAN0 single point with band energies (6 atoms, 49 k-points, bands at 1 k-point, spin-polarised): 26 s on 16 vCPUs (AMD EPYC).", "r²SCAN0 single point with band energies (6 atoms, 49 k-points, bands at 1 k-point, spin-polarised): 53 s on 16 vCPUs (Intel Xeon).", "Together these used 2.0 vCPU-hours."]}}